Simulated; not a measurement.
{"property": "core-level binding energies and their shifts (XPS)", "surface": "α-quartz SiO₂(0001) with 9.7 geminal silanols per nm²", "species": "AlMe3 (trimethylaluminium), adsorbed whole. Its Al is bonded to 1 O of the surface.", "structure_from": "r²SCAN+rVV10 in our DFT code relaxed it, after a search with a learned potential. It's the lowest structure found in which the adsorbate stays whole, and its reactions, which may lead lower, weren't searched for. In that functional it lies at -1.05 eV from the clean slab and the free adsorbate.", "series": ["Core levels after adsorption of the methylaluminium chlorides on α-quartz SiO₂(0001) with 9.7 geminal silanols per nm², changing the number of Cl", "Core levels after adsorption of compounds of Al on α-quartz SiO₂(0001) with 9.7 geminal silanols per nm², changing the ligands", "Core levels after adsorption of the compounds MMe3 on α-quartz SiO₂(0001) with 9.7 geminal silanols per nm², changing the central atom M", "Core levels after adsorption of AlMe3 on hydroxylated SiO₂, changing its form and face", "Core levels after adsorption of AlMe3 on α-quartz SiO₂(0001), changing how the surface is ended"], "slab": "The slab was cut from the bulk crystal, with five planes of Si. Its lowest layers are held at the bulk's places, and their cut bonds are capped with OH. Its top was annealed with the learned potential PET-MAD-S 1.6, and r²SCAN+rVV10 then chose among several forms. Here its cell has 35 Si, 84 O, 37 H, Al and 3 C in all, on 1.44 nm², which makes 0.70 of the added species per nm².", "definition": "A binding energy is the energy that takes one electron out of that atom's core shell, with the other electrons relaxed and the nuclei held, as in the main line of an X-ray photoelectron spectrum (XPS). It counts from the clean face's vacuum level, with the substrate's own lines held where they are on the clean face, as spectra are aligned in practice. A measured spectrum counts from the sample's Fermi level, and so lies several eV lower, so it's the distances between the lines here, the substrate's included, that compare with one. A shift is this line less the other, so that a positive one is a higher binding energy. Its initial-state part is the change in the depth of the shell's Kohn–Sham level without a hole, and its final-state part is the rest, which is negative where the hole is better screened. Satellites, multiplets and vibrations are left out.", "method": "Plane-wave PAW DFT in VASP 6.6.1, in r²SCAN, HSE06 and PBEsol, all on that one structure, with a cutoff of 450 eV, real-space projectors, Gaussian smearing of 0.05 eV, the Γ point, and the Coulomb kernel cut off across the vacuum. The PAW files are Si_GW, O, H, Al_GW and C. Each energy is the difference of two self-consistent total energies, with and without the hole (ΔSCF). The hole is spherical and has no spin, and the rest of the core is frozen. The runs have no spin. The electron leaves the slab. Our own classical correction turns the thin slab, with a hole in every cell, into a thick solid with one hole. It treats the hole as a charge in a layered dielectric (after Komsa and Pasquarello, Phys. Rev. Lett. 110, 095505, 2013), whose permittivity is the slab's own answer to a field in r²SCAN. With a hole the bands' fillings are held, with few or no empty bands, so VASP's warnings of too few bands and of their order are expected. The energy is minimised until a step gains under 3 meV, or for at most 16 steps (twice, if those still gain over 30), in PBEsol from the ground state's orbitals, and then in each other functional from the last one's. That aims at the state which grows out of the ground state, though where the hole pulls an empty level down, electrons can drift into it. Charges are Bader's, from critic2, and count the hole's own. They're only a rough guide to a shift, since a hole makes its atom's basin swell, and the border between two atoms of one element moves easily. So a species' gain of Bader electrons overstates what the hole draws from the slab, most of all where its atom is bonded to the surface. A bond here is a distance within about 0.4 Å of the sum of two covalent radii.", "scale": "The calculation gives only differences, so each functional is made to match one measured line of each element, which no shift depends on: Al 2p3/2 at 72.7 eV from the Fermi level in aluminium (as given by Preobrajenski et al., 2021), with HSE06 made to match r²SCAN on AlCl3 gas instead; C 1s at 290.84 eV in CH4 gas (as given by Wang and Chong, 2025); O 1s at 539.9 eV in H2O gas (as given by Ozaki et al., 2016); Si 2p3/2 at 107.1 eV in SiH4 gas (our estimate from the 107.3 eV that Ozaki et al., 2016 give for Si 2p, which we take for the doublet's centre). ", "known_errors": "Our lab check was on OH, water and small molecules on oxides, half of them on TiO₂. r²SCAN missed 14 measured shifts between two lines of one element in one sample by 0.30 eV on average, or 11% of their mean size (HSE06 by 0.31 eV and PBEsol by 0.29 eV), and by 1.1 at most, and had the right sign in 14 of the 14 of 0.2 eV or more. It missed 4 distances between lines of unlike elements by 0.34 eV on average, or 0.16% (HSE06 by 0.26 eV and PBEsol by 0.53 eV), and by 0.5 at most. That met our own marks. It had no case like this one, with such a species on this sort of substrate, so these values' errors may be larger. The scale of Al is set in a metallic crystal, and carries over to other materials less well. On such scales r²SCAN's binding energies of gases were off from measurements by -0.1 to +0.1 eV for Sn, -1.2 to -0.3 eV for Ti, -1.1 to -0.3 eV for Cr, +0.3 to +0.4 eV for Fe and +0.2 to +0.9 eV for Co (at most 0.3%), and no other element was tested. A distance between such a line and another element's has that error too, and shifts between like compounds should be surer. On the molecules by which we chose the PAW files, r²SCAN's shifts differed on average from those of all-electron PySCF, whose whole core relaxes, by 0.15 eV for Al (6%; 6 molecules; 0.09 eV in the final-state part alone), 0.05 eV for C (1%; 10 molecules; 0.03 eV in the final-state part alone), 0.03 eV for O (2%; 8 molecules; 0.05 eV in the final-state part alone) and 0.18 eV for Si (7%; 6 molecules; 0.11 eV in the final-state part alone). In tests on a few insulators and semiconductors, a line moved by 0.03 eV on average and 0.16 at most with the holes twice as far apart, at the same coverage (21 holes, in PBEsol); by 0.03 eV on average and 0.10 at most with a thicker slab (9 holes, in PBEsol); by 0.01 eV on average and 0.08 at most with a finer k-mesh (15 holes, in PBEsol); by 0.03 eV on average and 0.13 at most with a cutoff of 600 eV and exact projectors (9 holes, in r²SCAN). Between our thin slabs of one compound, the distance of the substrate's own lines from each other varies by up to about 0.4 eV (0.7 in SrTiO₃). No shift of a surface species from a free molecule was checked against measurements, and such a one also has the error of the face's vacuum level. The lines are for this coverage, and include the field of the species in the other cells. In three PBEsol tests outside metals, a quarter of the coverage moved a line by 0.14 to 0.37 eV, or 14 to 27% of the species' change to the vacuum level. A line also depends on its structure: bonds 0.02 Å shorter moved one molecule's Hf 4f by 0.22 eV.", "substrate": {"about": "Its own lines are of a hole on one atom near the clean slab's middle, which is only 5 Å under its outermost atoms, moved by their initial-state shifts to the mean of that element's atoms there.", "binding_energy_eV": {"Si 2p3/2": {"r²SCAN": 108.69, "HSE06": 108.74, "PBEsol": 108.44}, "O 1s": {"r²SCAN": 538.0, "HSE06": 537.98, "PBEsol": 537.98}}, "electronic_permittivity_in_the_slab's_middle_in_r²SCAN": 2.5, "change_of_the_vacuum_level_from_the_clean_face's_in_r²SCAN_eV": 0.32}, "lines": [{"line": "Al 2p3/2", "atom": "Al1", "which_is": "Al in AlMe3, bonded to 3 C, and to O of the surface", "atoms_like_it_with_itself": 1, "bond_lengths_ang": {"C": [1.96, 1.98, 2.0], "surface O": [2.0]}, "height_over_the_clean_face's_outermost_heavy_atom_ang": 1.8, "binding_energy_eV": {"r²SCAN": 77.9, "HSE06": 77.84, "PBEsol": 77.81}, "shifts": [{"from": "free AlMe3's Al bonded to 3 C", "eV": {"r²SCAN": -1.44, "HSE06": -1.46, "PBEsol": -1.51}, "initial-state_part_in_r²SCAN_eV": -0.52, "final-state_part_in_r²SCAN_eV": -0.92}], "in_r²SCAN": {"bader_charge_without_and_with_the_hole_e": [2.31, 2.4], "species'_gain_of_bader_electrons_with_the_hole": 0.13, "correction_for_the_hole's_images_already_included_eV": 2.6}}, {"line": "C 1s", "atom": "C2", "which_is": "C in AlMe3, bonded to 3 H and Al", "atoms_like_it_with_itself": 3, "bond_lengths_ang": {"H": [1.09, 1.1, 1.1], "Al": [1.98]}, "height_over_the_clean_face's_outermost_heavy_atom_ang": 1.9, "binding_energy_eV": {"r²SCAN": 288.3, "HSE06": 288.32, "PBEsol": 288.35}, "shifts": [{"from": "free AlMe3's C bonded to 3 H and Al", "eV": {"r²SCAN": -1.16, "HSE06": -1.16, "PBEsol": -1.19}, "initial-state_part_in_r²SCAN_eV": -0.34, "final-state_part_in_r²SCAN_eV": -0.82}], "in_r²SCAN": {"bader_charge_without_and_with_the_hole_e": [-0.68, -1.35], "species'_gain_of_bader_electrons_with_the_hole": 0.06, "range_of_the_like_atoms'_initial-state_shifts_from_this_one_eV": [-0.25, 0.27], "correction_for_the_hole's_images_already_included_eV": 2.6}}, {"line": "O 1s", "atom": "O3", "which_is": "surface O bonded to H and Si, and to Al of the species", "atoms_like_it_with_itself": 1, "bond_lengths_ang": {"H": [1.0], "Si": [1.65], "species Al": [2.0]}, "hydrogen_bonds": ["donated to O, 1.63 Å from the H"], "height_over_the_clean_face's_outermost_heavy_atom_ang": -0.1, "binding_energy_eV": {"r²SCAN": 538.8, "HSE06": 538.77, "PBEsol": 538.7}, "shifts": [{"from": "the substrate's own line", "eV": {"r²SCAN": 0.8, "HSE06": 0.79, "PBEsol": 0.72}, "initial-state_part_in_r²SCAN_eV": 0.66, "final-state_part_in_r²SCAN_eV": 0.14}], "in_r²SCAN": {"bader_charge_without_and_with_the_hole_e": [-1.57, -0.93], "correction_for_the_hole's_images_already_included_eV": 2.42}}], "agreement_of_the_functionals": {"shifts_whose_sign_they_agree_on": 3, "shifts_whose_sign_they_disagree_on": 0, "their_mean_span": "0.06 eV, or 5% of the shifts' mean size"}, "clean_face's_top_atoms'_binding_energies_in_r²SCAN_eV": ["O bonded to H and Si, 0.3 Å deep: 538.32", "O bonded to 2 Si, 1.5 Å deep: 538.17", "O bonded to 2 Si, 2.3 Å deep: 538.12"], "structure": {"about": "In Å, with z along the outward normal. The atoms with lines are numbered, and the rest of the species and the slab's nearest atoms follow.", "cell_ang": [[12.878, 0.0, 0.0], [-6.439, 11.153, 0.0], [0.0, 0.0, 24.0]], "atoms": ["Al1 0.00 0.00 0.00", "C2 0.64 1.87 0.09", "O3 -0.56 -0.13 -1.91", "C -1.68 -0.46 0.91", "H -1.58 -0.46 2.00", "H -2.04 -1.46 0.64", "H -2.48 0.25 0.67", "H -0.16 2.56 0.41", "H 1.03 2.27 -0.85", "H 1.45 1.98 0.82", "C 1.42 -1.42 0.05", "H 2.35 -1.17 0.57", "H 0.98 -2.24 0.63", "H 1.69 -1.86 -0.91", "H -0.82 -1.08 -2.07", "Si -1.02 1.16 -2.82", "H 2.45 0.09 -1.05", "H 3.22 2.20 -1.83", "O 0.31 1.92 -3.31", "O -0.98 -2.70 -1.94", "O 1.26 -2.78 -3.32", "O -1.94 2.15 -1.91", "H 4.08 -2.63 -1.92", "O -1.84 0.74 -4.15", "O 3.05 0.48 -1.70", "H 0.94 4.99 -1.74", "H -1.92 -2.94 -1.90", "O 3.59 3.07 -2.08", "H -1.50 3.81 -1.91", "H 2.76 -4.52 -1.78", "H -2.89 1.92 -1.86", "O 4.51 -1.77 -2.12", "Si 3.78 -0.49 -2.79", "Si -0.01 -3.66 -2.85", "O 1.88 5.21 -1.79", "O -3.33 -1.17 -3.32", "Si 2.79 4.29 -2.79", "O 3.71 -4.33 -1.81"]}, "run_times": ["the ground state of a slab in VASP, in PBEsol and then r²SCAN and then HSE06, with its answer to a field (160 atoms): 1,521 s on 16 vCPUs (AMD EPYC).", "a core hole of a slab in VASP, in PBEsol and then r²SCAN and then HSE06, 3 runs (160 atoms): 923 to 1,259 s each on 16 vCPUs (AMD EPYC)."]}